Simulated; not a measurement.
{"step": "HCO* → CO* + H*", "face": "HfN(100)", "about": "Part of a network of reactions for the thermal atomic layer deposition of HfN on itself. The slab was cut from the crystal at rev-vdW-DF2's lattice (a = 4.529 Å), and is 6.9 Å thick, with its lowest 50% of atoms held and Hf and N outermost. In rev-vdW-DF2 it had the lowest surface energy of 6 endings with the film's own formula, of 6 low-index faces that aren't polar, each in its smallest cell. In rev-vdW-DF2's tests of this slab with Cl, CO and an adatom, a finer k-mesh than the energies' moved an energy of adsorption by up to 0.02 eV (1.1%), a wider cell (where the site was the same) by 0.01 eV (0.6%), and more held layers by 0.07 eV (3.0%), where the percentages are of those energies' mean size. Its low work function can bring the program's warning of density in the vacuum, but 7.5 Å more vacuum moved the energies of NH₃, NH₂ and Br by at most 0.001 eV (0.1% of their binding). Vibrations are taken on a rigid slab, so by the reduced mass the stretch of a bond to one of its N, other than H's, can be a quarter or more too low.", "method": "Plane-wave PAW DFT in our DFT code. rev-vdW-DF2 made the structures and vibrations, from starts that learned potentials proposed, and r²SCAN+rVV10, optB88-vdW and RPBE are single points on those structures. optB88-vdW is close kin to rev-vdW-DF2, so their agreement shows little, and RPBE has no dispersion, so it binds large fragments too weakly. A star marks what is adsorbed. Each fragment is alone in its cell on a clean face, where a film that grows is crowded and rough. Energies are electronic, with no zero-point energy unless they say so. The slab is Hf40N40, with its lowest 40 atoms held, in a cell of 1.03 nm² by 22.5 Å, with a dipole correction. Its k-mesh is 2×2 shifted for structures and 3×3 for energies, which are extrapolated from a Gaussian smearing of 0.2 eV. Each energy had a search for lower electronic states. rev-vdW-DF2's also tested for a magnet, and the other methods have spin only where it found one. Wavenumbers are with the slab held still, so by the reduced mass the stretch of a bond to one of its atoms is too low, by up to about half where that atom is much the lighter. Reactants and products are each at their lowest found, and apart, from runs that aren't among those timed here. Atoms count as bonded within 1.22 times the sum of their covalent radii plus 0.1 Å, and hollows of different stacking aren't told apart.", "search": "The learned potential PET-MAD began 18 scans and 40 guesses with the bonds half made, and refined the lowest, which it also tried at 24 other places. Another learned potential climbed from 32 copies of the lowest tops. DFT tried 4 of the lowest paths, and a lower one may exist. Moves between sites and conformers are taken to be faster than the step. One calculator jumped between all these structures, which is the likely cause of any warning on its trajectory's energy.", "known_errors": ["Against 15 barriers of small molecules on Ru, Rh, Ir and NiAl, derived from measurements (three are those of functionals that match molecular beams, one of them RPBE), the mean absolute error was 0.41 eV (46% of the mean size) in rev-vdW-DF2, 0.50 (55%) in r²SCAN+rVV10, 0.35 (39%) in optB88-vdW and 0.16 (18%) in RPBE. On average rev-vdW-DF2 put the 7 from the gas 0.56 eV (77%) too low, the 5 splittings on the surface 0.29 eV (31%) too low and the 3 recombinations 0.28 eV (22%) too high. In rev-vdW-DF2, 29 differences between them of over 0.2 eV (0.87 on average) were 58% off, and 86% had the right sign. So rev-vdW-DF2 missed our pass mark (0.2 eV and 25%, with differences under 50% off and 85% right in sign). RPBE met it. Trends between faces are barely tested. No measured case had a halogen, a precursor or a large ligand, or was on Mo or a silicide.", "A random 162 steps were searched again on PET-MAD alone, about three times as hard and from another seed. In rev-vdW-DF2 its top was over 0.1 eV lower (about 14% of a typical barrier) in 24, and that much higher in 11. Only 10 of the lower ones were converged saddles that lead to the products, and those were at most 0.5 eV lower.", "As a test of the program alone, VASP made r²SCAN+rVV10 single points on the same structures for 1099 steps of smaller fragments without spin. Its barriers differed from our DFT code's by a mean 0.004 eV (0.6% of their mean size), and by at most 0.03."], "outcome": "In DFT a rough band between a minimum of the reactants and one of the products showed no saddle above both, so the top is the highest minimum on it.", "top_above_the_reactants_eV": {"rev-vdW-DF2": 0.78, "r²SCAN+rVV10": 0.88, "optB88-vdW": 0.82, "RPBE": 0.64, "range": "0.24 eV, 31% of their mean size (0.10 eV without RPBE)"}, "reaction_energy_eV": {"rev-vdW-DF2": 0.32, "r²SCAN+rVV10": 0.34, "optB88-vdW": 0.28, "RPBE": 0.1, "range": "0.24 eV, 92% of their mean size (0.06 eV without RPBE)", "signs": "agree"}, "rates": {"about": "By transition-state theory, at kT/h over the highest in free energy of the top and the two sides, with no tunnelling, diffusion or count of equivalent paths. Where two fragments meet, a constant is per site, and is to be multiplied by both coverages. The adsorbate's atoms vibrate harmonically on a rigid slab, with imaginary modes and those under 50 cm⁻¹ raised to that, which understates the entropy of what is loosely bound.", "°C": [200, 300, 400], "forward": {"rev-vdW-DF2_zero_point_change_to_the_top_eV": -0.11, "rev-vdW-DF2_prefactor_over_the_top_at_300_°C_per_s": "8.2e+13", "log10_rate_constant_per_s": {"rev-vdW-DF2": [6.6, 8.0, 9.0], "r²SCAN+rVV10": [5.6, 7.2, 8.3], "optB88-vdW": [6.2, 7.6, 8.7], "RPBE": [8.1, 9.3, 10.1], "range": [2.5, 2.1, 1.8], "range_without_RPBE": [1.0, 0.8, 0.7]}}, "backward": {"rev-vdW-DF2_zero_point_change_to_the_top_eV": 0.02, "rev-vdW-DF2_prefactor_over_the_top_at_300_°C_per_s": "4.1e+12", "log10_rate_constant_per_s": {"rev-vdW-DF2": [7.4, 8.4, 9.1], "r²SCAN+rVV10": [6.6, 7.7, 8.5], "optB88-vdW": [6.6, 7.7, 8.5], "RPBE": [6.6, 7.7, 8.5], "range": [0.8, 0.7, 0.6], "range_without_RPBE": [0.8, 0.7, 0.6]}}}, "in_rev-vdW-DF2": {"apart": {"HCO*": "C to 1 Hf; O to 1 Hf", "CO*": "C to 1 Hf", "H*": "H to 1 Hf"}, "along_the_path": {"before": {"eV_against_the_top_on_the_structures_mesh": 0.0, "parting_C1–H2_Å": 1.4, "bonded": "C to 1 Hf; H to 1 Hf"}, "top": {"eV_against_the_top_on_the_structures_mesh": 0.0, "parting_C1–H2_Å": 1.4, "bonded": "C to 1 Hf; H to 1 Hf"}, "after": {"eV_against_the_top_on_the_structures_mesh": -0.44, "parting_C1–H2_Å": 3.26, "bonded": "C to 1 Hf; H to 1 Hf"}}, "at_the_top": {"bonds_to_the_slab_Å": {"C1–Hf(s)": [2.37], "H2–Hf(s)": [2.13]}, "own_bonds_Å": {"C1–H2": 1.4, "C1–O3": 1.18}, "bader_charge_e": -0.69, "bader_charges_e": {"C1": 0.72, "H2": -0.29, "O3": -1.13}, "work_function_eV": {"clean": 2.87, "with_it": 3.59}, "d_band_centre_of_the_bonded_atoms_when_clean_eV": 1.44, "largest_move_of_a_slab_atom_Å": 0.12, "wavenumbers_cm-1": "25 122 224 311 405 666 715 1292 1823", "structure_Å": "C1 0.00 0.00 2.17; H2 -0.52 1.27 1.88; O3 0.23 -0.12 3.32; Hf(s) 0.20 -0.90 -0.02; Hf(s) -0.81 2.13 -0.04"}}, "notes": ["Another path has a saddle in rev-vdW-DF2, at +0.20 eV from this top."], "run_times": ["a search for a fragment's poses with the learned potential PET-MAD (83 atoms): 163 s on 16 vCPUs (Intel Xeon).", "a search for a step's saddles with the learned potential PET-MAD (83 atoms): 1,340 s on 16 vCPUs (Intel Xeon).", "rev-vdW-DF2 search for a saddle and its ends in our DFT code, with the learned potential PET-MAD choosing the steps, 2 runs (83 atoms): 714 to 3,427 s each on 16 vCPUs (AMD EPYC, Intel Xeon).", "rev-vdW-DF2 relaxation of a slab in our DFT code (80 atoms): 41 s on 16 vCPUs (AMD EPYC).", "rev-vdW-DF2 single point on a slab in our DFT code, with a search for lower electronic states, 3 runs (80 to 83 atoms): 29 to 661 s each on 16 vCPUs (AMD EPYC, Intel Xeon).", "r²SCAN+rVV10 single point on a slab in our DFT code, with a search for lower electronic states, 2 runs (80 to 83 atoms): 203 to 399 s each on 16 vCPUs (AMD EPYC, Intel Xeon).", "optB88-vdW single point on a slab in our DFT code, with a search for lower electronic states, 2 runs (80 to 83 atoms): 164 to 179 s each on 16 vCPUs (Intel Xeon).", "RPBE single point on a slab in our DFT code, with a search for lower electronic states, 2 runs (80 to 83 atoms): 51 to 71 s each on 16 vCPUs (AMD EPYC).", "searches for saddles and their ends with a learned potential, and not DFT (83 atoms): 37 s on one shared H100.", "rev-vdW-DF2 force constants of an adsorbate by finite differences in our DFT code (83 atoms): 326 s on 16 vCPUs (AMD EPYC)."]}